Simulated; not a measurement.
{"formula": "NaMnVS3", "space_group": "P-1", "property": "refractive index and optical absorption", "method": {"name": "r²SCAN by independent particles, moved to HSE06's gap, without excitons, local fields, phonons or spin–orbit coupling", "program": "dft", "known_error": "Our tests don't cover a spectrum that fails its checks."}, "notes": ["Optical spectrum by independent particles, in the DFT code with r²SCAN, without excitons, local fields, phonons or spin–orbit coupling. Every transition is moved up by 1.03 eV, which makes the least direct gap 1.10 eV, as in HSE06. That is also its band gap.", "HSE06 can open a false gap in a magnetic chalcogenide, pnictide or intermetallic compound of V, Cr, Fe, Co or Ni that is really a metal, or make a real gap far too wide: in one of our tests three times the measured one.", "The remaining notes are on the crystal's structure and ground state.", "r²SCAN can choose the wrong magnetic order, or give one to a crystal that really has none."], "caution": "Some of these results are doubtful; see the notes after them.", "values": {"refractive_index_at_589_nm": null, "onset_of_direct_absorption_at_1_per_μm_eV": null}, "structure": {"cell": {"a": 3.646, "b": 6.824, "c": 9.518, "alpha": 87.11, "beta": 88.7, "gamma": 74.61}, "sites": [["Na", "2i", 0.2456, 0.5044, 0.2633], ["Mn", "2i", 0.4731, 0.055, 0.7487], ["V", "1a", 0, 0, 0], ["V", "1b", 0, 0, 0.5], ["S", "2i", 0.079, 0.8413, 0.7547], ["S", "2i", 0.3637, 0.248, 0.5459], ["S", "2i", 0.392, 0.248, 0.9388]], "relaxed_in": "r²SCAN", "starting_structure": "a calculated one from the Open Quantum Materials Database"}, "ground_state": {"method": "r²SCAN", "program": "dft", "energy_above_hull_meV_per_atom": 86, "magnetic_order": "antiferromagnetic"}, "notes_on_the_results": {"notes": ["The unshifted direct gap is under 0.15 eV. The dipoles grow as one over that gap, and a shift doesn't shrink them, so the absorption near the edge can be far too high. So none of the figures in these notes is given as a value.", "The transition across r²SCAN's least direct gap is weak: its Kane energy 2|p|²/m is 0.44 eV, as a mean over polarisations. No transition at that point up to 3.0 eV higher has a mean Kane energy of 1 eV. But absorption is strong just above that gap, from transitions at other k-points, so this one doesn't describe the edge, which is given no Kane energy.", "Averaged over polarisations, absorption reaches 1 per μm (10⁴ cm⁻¹) at 1.10 eV, which is at the band gap of 1.10 eV, and 10 per μm at 1.10 eV. At 589 nm (2.10 eV) it is 15 per μm.", "Some polarisation reaches 1 per μm at 1.10 eV, and at 1.52 eV all of them do, a spread of 0.41 eV. The first polarisation lies at 39° from c and the last nearly perpendicular to the ac plane, 88° apart.", "Up to 8 eV, the mean ε₂, smoothed by 0.1 eV, has peaks of 20 at 1.2 eV, 4.2 at 2.9 eV and 6.6 at 4.2 eV.", "With the ions held, the mean permittivity is 11.83 in the static limit, for a long-wave index of 3.44 and a birefringence of 2.213. At 589 nm the mean refractive index is 2.31 (1.30 at 42° from c, 2.54 perpendicular to the ac plane and 3.25 at 44° from a), with a birefringence of 1.945. That photon's energy lies above the direct gap, so the index there is the real part of a complex one, and can change fast with the wavelength. The mean index doesn't rise from 656 nm to 486, where it is 2.46 and 2.29, so it has no Abbe number.", "Sunlight (AM1.5G) offers 44.1 mA/cm² above the band gap of 1.10 eV, of which a film 500 nm thick on a mirror, with no reflection at its front, absorbs 44.1. With only the radiative loss of a perfect absorber with that gap, the film's efficiency would be 33.0%.", "The shift exceeds the gap that it corrects, so the strength of the absorption near the edge is uncertain. In a magnet one shift for all transitions is crude, and those within an ion's own shell, which colour many such crystals, are missing.", "The remaining notes are on the crystal's structure and ground state.", "The crystal's relaxation began in space group Cmcm with 12 atoms in the primitive cell, and didn't keep that symmetry.", "Against the structure on which the magnetic orders were first compared, the lowest one's relaxation strains the crystal by up to 3.2% and shifts atoms by up to 0.14 Å.", "Calculated moments can open a gap as narrow as this crystal's in one that is really a metal, as r²SCAN's do in TaSe₂, though a real gap may also be wider."]}, "run_times": {"this_property": ["HSE06 single point with band energies (24 atoms, 18 k-points, bands at 7 k-points, spin-polarised): 3.1 min on 16 vCPUs (Intel Xeon).", "r²SCAN single point with independent-particle optics (24 atoms, 240 k-points, 120-point k-mesh for the optics, 239 bands, k·p interpolation between the k-points, spin-polarised): 5.7 min on 16 vCPUs (Intel Xeon).", "r²SCAN single point with independent-particle optics (24 atoms, 240 k-points, 1 k-point for the optics, 69 empty bands, spin-polarised): 7.6 min on 16 vCPUs (Intel Xeon).", "Together these used 4.4 vCPU-hours."]}}